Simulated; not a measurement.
{"formula": "Ag2Zn", "space_group": "P-3m1", "property": "orbital make-up of the electronic states", "method": {"name": "r²SCAN, with Löwdin's projections of the states", "program": "our DFT code", "known_error": "In our tests on 61 crystals, our DFT code and VASP agreed within 0.05 eV on a centre and 1 point on a share nine times in ten, but another choice of orbitals often changes a share by 10 to 60% of itself, and typically moves a centre by 0.1 eV, or by 0.3 for an early metal's d and 0.7 for a metal's p."}, "notes": ["Our DFT code projects the states on free atoms' orbitals, made orthogonal by Löwdin's method, and our own script averages over energy, so counts and shares are approximate.", "A shell's centre is the mean energy of the middle 80% of its filled states, over all its element's atoms, and its marks are the means around their 10% and 90% points. Its count includes its share of the bonds, so a formally empty shell has one too.", "In our tests against measurement (in arXiv:1505.05245 and arXiv:2007.11150), r²SCAN put the d states of Zn and Cd 1.6 to 3.2 eV too high.", "Energies are from the Fermi level, and states are counted down to −12 eV, or −17 for Zn 3d. A shell may have gaps between its marks, so its centre is a mean and needn't be a level. Weight in a distant band can pull a mark far out, and the centre too.", "Densities of states are of both spins, and are converged to about 5%, except beside narrow peaks and in dips. Those at the Fermi level are averaged over about 0.1 eV, so beside a steep edge they take in its tail."], "caution": "Some of these results are doubtful; see the notes after them.", "structure": {"cell": {"a": 4.45, "c": 2.844}, "sites": [["Ag", "2d", "1/3", "2/3", 0.2786], ["Zn", "1a", 0, 0, 0]], "relaxed_in": "r²SCAN", "starting_structure": "a calculated one from the Alexandria database"}, "values": {"filled_shells": {"Ag 4d": {"electrons_per_atom": 9.9, "centre_eV": -5.0, "lower_mark_eV": -6.4, "upper_mark_eV": -3.8}, "Zn 3d": {"electrons_per_atom": 10.0, "centre_eV": -7.63, "lower_mark_eV": -7.8, "upper_mark_eV": -6.8}}, "states_at_the_fermi_level_per_eV_per_atom": 0.28, "mean_states_per_eV_per_atom_in_ranges_from_the_fermi_level": {"−1.5 to 0 eV": 0.28, "−0.3 to 0 eV": 0.29, "0 to 0.3 eV": 0.27, "0 to 1.5 eV": 0.22}, "shares_at_the_fermi_level_percent": {"Ag 4d": 9, "Zn 3d": 1, "the rest": 90}, "states_at_the_fermi_level_per_eV_per_atom_of_its_element": {"Ag 4d": 0.039, "Zn 3d": 0.005}}, "ground_state": {"method": "r²SCAN", "program": "our DFT code", "energy_above_hull_meV_per_atom": 31, "magnetic_order": "none"}, "notes_on_the_results": {"notes": ["Within 1.5 eV of the Fermi level the density of states, per eV and atom and averaged over about 0.1 eV, is highest (0.31) at −0.70 eV. Within 1.5 eV of the Fermi level it is lowest (0.19) at +1.15 eV.", "The rest of the states lies in shells that aren't named, such as most elements' outer s, or in no orbital, as between the atoms. At the Fermi level it is so large that the named shells are a poor description. Most metals' empty p shells aren't projected on, so their neighbours' counts and shares take in part of that weight.", "The remaining notes are on the crystal's structure and ground state.", "The crystal lies 31 meV per atom above another structure of this formula, one from Alexandria in space group P-62m."]}, "run_times": {"this_property": ["Our DFT code, r²SCAN single point with density of states (3 atoms, 972 k-points, 6,647-point k-mesh for the density of states): 26 s on 4 vCPUs (Intel Xeon)."]}}